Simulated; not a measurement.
{"formula": "CeCo5P3", "space_group": "Pnma", "property": "Bader charges", "method": {"name": "r²SCAN, with Bader's analysis of the density", "program": "our DFT code", "known_error": "In our tests on over 100 crystals, our DFT code's and VASP's mean charges of an element differed by 0.01 e in the median, and by about 0.3 e at most, in perchlorates, where our DFT code's match a calculation with all the electrons."}, "notes": ["Sites are numbered by element in the order of the structure's list, and are given only where an element's atoms differ by 0.05 e or more.", "A Bader charge is not an oxidation state: in a salt it's usually smaller, and in an alloy it also counts how the atoms share the space.", "Our own script averages the atoms' charges, and gives any maximum of the density on a bond between two like atoms of a non-metal or metalloid to those atoms.", "The remaining notes are on the crystal's structure and ground state.", "r²SCAN leaves the 4f electron of trivalent Ce at the Fermi level, which can make an insulator a metal. A partly filled 4f shell has several states in r²SCAN, and a calculation can end in one that is up to 0.1 eV per atom above the lowest.", "r²SCAN's large moments can open a gap in a chalcogenide or pnictide of Fe, Co or Ni that is really a metal, as FeSe is, though a real gap may also be over twice as wide.", "r²SCAN can choose the wrong magnetic order, or give one to a crystal that really has none."], "values": {"mean_charges_e": {"Ce": 1.49, "Co": 0.13, "P": -0.71}, "charges_of_unlike_sites_e": {"Co1": 0.1, "Co2": 0.05, "Co3": 0.03, "Co4": 0.06, "Co5": 0.4, "P1": -0.65, "P2": -0.71, "P3": -0.76}, "mean_basin_volumes_Å3": {"Ce": 16.8, "Co": 10.5, "P": 14.0}}, "structure": {"cell": {"a": 11.687, "b": 3.707, "c": 10.293}, "sites": [["Ce", "4c", 0.2009, 0.25, 0.0825], ["Co", "4c", 0.1744, 0.25, 0.7793], ["Co", "4c", 0.1976, 0.25, 0.3844], ["Co", "4c", 0.4328, 0.25, 0.9684], ["Co", "4c", 0.4867, 0.25, 0.5928], ["Co", "4c", 0.4919, 0.25, 0.2099], ["P", "4c", 0.1117, 0.25, 0.5813], ["P", "4c", 0.3657, 0.25, 0.7768], ["P", "4c", 0.3937, 0.25, 0.3935]], "relaxed_in": "r²SCAN", "starting_structure": "a calculated one from the Materials Project"}, "ground_state": {"method": "r²SCAN", "program": "our DFT code", "energy_above_hull_meV_per_atom": 0, "magnetic_order": "antiferromagnetic"}, "run_times": {"this_property": ["Our DFT code, r²SCAN single point with Bader charges (36 atoms, 216 k-points, spin-polarised): 15 min on 16 vCPUs (Intel Xeon)."]}}